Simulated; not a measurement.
{"formula": "HfRu2RhB", "space_group": "P4/mmm", "property": "plasma frequency and Fermi velocity", "method": {"name": "r²SCAN", "program": "The DFT code and BoltzTraP2 26.3.1", "known_error": "In our tests on 28 metals, its plasma frequencies missed the measured ones by 13% in the median and were mostly too high, most of all in the magnets Fe and FeSn, at 1.7 and 2.6 times the measured."}, "notes": ["BoltzTraP2 interpolated the bands from 270 irreducible k-points. The sums over the Fermi surface are at 300 K, without spin–orbit coupling. The plasma frequency is Drude's, unscreened. All electrons are taken to have one mean free path λ, which isn't calculated. Correlations that make electrons heavier are left out."], "structure": {"cell": {"a": 4.109, "c": 4.047}, "sites": [["Hf", "1a", 0, 0, 0], ["Ru", "2e", 0, 0.5, 0.5], ["Rh", "1c", 0.5, 0.5, 0], ["B", "1d", 0.5, 0.5, 0.5]], "relaxed_in": "r²SCAN", "starting_structure": "a calculated one from the Alexandria database"}, "values": {"plasma_frequency_eV": 4.0, "rms_fermi_velocity_1e5_m_per_s": 5.08, "resistivity_times_mean_free_path_1e-16_ohm_m2": 16.2, "lowest_plasma_frequency_eV": 3.34, "highest_plasma_frequency_eV": 4.3, "resistivity_times_mean_free_path_along_best_axis_1e-16_ohm_m2": 14.4, "resistivity_times_mean_free_path_along_worst_axis_1e-16_ohm_m2": 21.8}, "ground_state": {"method": "r²SCAN", "program": "dft", "energy_above_hull_meV_per_atom": 25, "magnetic_order": "none"}, "notes_on_the_results": {"notes": ["The plasma frequency is 4.30 eV in the ab plane and 3.34 along c, with a root mean square of 4.00. On their own k-mesh, these sums have 0.32 states per eV and atom at the Fermi level.", "The resistivity times λ is 14.4 × 10⁻¹⁶ Ω m² in the ab plane and 21.8 along c, with a harmonic mean of 16.2."]}, "run_times": {"this_property": ["r²SCAN single point with band energies, 3 runs (5 atoms, 640 k-points): from 10 s (bands at 115 k-points) to 12 s (bands at 270 k-points) on 4 vCPUs (AMD EPYC), summing to 33 s.", "BoltzTraP2, band interpolation and Boltzmann transport, 2 runs (5 atoms, 4 bands): 5 s (115 irreducible k-points) and 6 s (270 irreducible k-points) on 4 vCPUs (AMD EPYC).", "Together these used 2.9 vCPU-minutes."]}}